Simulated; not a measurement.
{"conductor": "MoP (WC type)", "space_group": "P-6m2 (187)", "shape": "a free-standing (0001) film with both faces ending in Mo", "atoms_in_the_bare_cut's_repeat": "Mo6P5", "cover_on_the_upper_face": "H", "nominal_thickness_nm_at_r²SCAN's_lattice": 1.75, "series": ["The (0001) films of MoP (WC type) with both faces ending in Mo, with H on the upper face", "Covers on the 1.75 nm (0001) film of MoP (WC type) with both faces ending in Mo"], "about": "The ballistic conductance counts the channels that are open along the current, with the atoms at rest. It's the most that this perfect periodic structure could pass, with ideal contacts, and isn't a resistivity: a real line conducts far less once it's longer than a mean free path, and roughness can scatter its surface's states most.", "method": "Plane-wave PAW DFT in VASP, in r²SCAN, PBEsol, RPBE and PBEsol+SOC, at 450 eV, with the datasets H, P and Mo_pv, about 13 Å of vacuum and no dipole correction. The structure is r²SCAN's, and in PBEsol and RPBE it's scaled evenly to that method's own bulk volume, without being relaxed again. PBEsol+SOC adds spin–orbit coupling to PBEsol's converged potential, without further self-consistency. The self-consistent run, which gives the work function, has a Gaussian smearing of 0.06 eV, and k-points that span 60 Å or more. In its fixed potential we took the bands and their slopes at 126 k-points in r²SCAN. Our own script then continued each level linearly across its cell of that mesh, found the chemical potential at 300 K, and averaged the number of open channels over the electrons' energies. The bulk's values are calculated likewise, along the same direction. The nominal thickness is that of a layer that holds the conductor's atoms at the bulk's mean volume for an atom. The adsorption energy is over the bare film and half of a molecule of H2, at 0 K and with no zero-point energy, so a negative one binds. 1 fΩ m² is 10⁻¹⁵ Ω m², and one quantum is 77.5 µS.", "structure_found_by": "It's a flat cut through the crystal. It keeps r²SCAN's bulk lattice along its plane, in the shortest repeat. PBEsol relaxed all its atoms, both as cut and from a shaken start with no symmetry. The shaken one ended no lower, to within 5 meV, so r²SCAN then relaxed the other. Longer repeats and other packings weren't searched, so it needn't be the lowest form, and a real film might reconstruct or break up. One H atom in each 2 of those repeats was then set on the upper face at 6 places in turn, and the whole film was shaken and relaxed in PBEsol. Those ended up to 0.24 eV apart, and r²SCAN relaxed the lowest, in any symmetry that it nearly had and that cost it no energy. It did the same for the next that was over 0.02 eV higher, and this is the lower of the two. Other coverages, other orders and starts beneath the face weren't tried. The cover has one atom in every 2 repeats of the bare film, or 5.5 per nm². It's perfectly ordered, so it changes the bands but scatters nothing. Its atoms lie 3.2 Å apart, in rows that are 5.6 Å apart and run at 60° to [11-20] and 30° to [1-100]. r²SCAN's relaxation has 0.1 eV of smearing, and k-points that span 40 Å or more. With those it also tried a start with parallel moments and one with mixed signs. No moment of 0.1 μB stayed that lowers the cell by 3 meV, so the final runs start with no spin.", "tests": "Our sums gave free electrons' exact conductance within 1% in one, two and three dimensions, but they can miscount at a node or a small gap, usually upwards, unless the mesh there is very fine. Several metals' bulk conductances are within about 1% of those that a second code, our DFT code, gave by another method, and CoSi's and CuAl2's within 3%. A finer mesh moved most tested bulks' by at most about 1%. In seven films, of Cu, Ru, Mo, NiAl, MoP, CoSi and NbAs, a cutoff of 600 eV, 5 Å more vacuum, denser k-points or a finer mesh for the bands moved r²SCAN's conductance by at most 1.1%, its excess energy by 0.4% and its work function by 0.03 eV (0.7%). ", "lab_check": "The conductance hasn't been checked against measurements. The work functions missed our check, on 24 clean faces of ten elements, in films of 1.5 nm or more, against Derry, Kern and Worth's recommended values (as arXiv:1902.07811 quotes them). On average r²SCAN's were 0.28 eV (5.9%) off, PBEsol's 0.20 eV (4.2%) and RPBE's 0.41 eV (8.7%), mostly too low, where our mark was 5%. Their changes between faces were 38 to 43% off, against a mark of 35%, though about 89% had the right sign.", "results": {"r²SCAN": {"ballistic_conductance_along": {"[11-20]": {"in_quanta_of_2e2_over_h_per_nm_of_width": 11.9, "per_area_of_the_cross_section_per_fOhm_m2": 0.527, "the_bulk's_per_fOhm_m2": 0.6, "over_the_bulk's": 0.879, "over_the_bare_film's": 0.952, "quanta_with_the_chemical_potential_shifted_by_eV": {"-0.2": 11.5, "-0.1": 11.2, "+0.1": 11.4, "+0.2": 12.3}, "conductivity_over_the_bulk's_if_all_states_had_one_lifetime": 0.519}, "[1-100]": {"in_quanta_of_2e2_over_h_per_nm_of_width": 12.7, "per_area_of_the_cross_section_per_fOhm_m2": 0.562, "the_bulk's_per_fOhm_m2": 0.593, "over_the_bulk's": 0.946, "over_the_bare_film's": 0.996, "quanta_with_the_chemical_potential_shifted_by_eV": {"-0.2": 12.4, "-0.1": 11.9, "+0.1": 12.6, "+0.2": 13.5}, "conductivity_over_the_bulk's_if_all_states_had_one_lifetime": 0.599}}, "density_of_states_at_the_chemical_potential_per_eV_and_atom_of_the_conductor": 0.499, "the_bulk's_density_of_states": 0.369, "mean_of_the_two_faces'_work_functions_eV": 4.15, "adsorption_energy_eV_per_atom": -0.84}, "PBEsol": {"lengths_scaled_by": 0.993, "ballistic_conductance_along": {"[11-20]": {"in_quanta_of_2e2_over_h_per_nm_of_width": 12.6, "per_area_of_the_cross_section_per_fOhm_m2": 0.563, "the_bulk's_per_fOhm_m2": 0.628, "over_the_bulk's": 0.896, "over_the_bare_film's": 0.902, "quanta_with_the_chemical_potential_shifted_by_eV": {"-0.2": 13.0, "-0.1": 12.1, "+0.1": 11.7, "+0.2": 12.0}, "conductivity_over_the_bulk's_if_all_states_had_one_lifetime": 0.512}, "[1-100]": {"in_quanta_of_2e2_over_h_per_nm_of_width": 13.6, "per_area_of_the_cross_section_per_fOhm_m2": 0.605, "the_bulk's_per_fOhm_m2": 0.62, "over_the_bulk's": 0.976, "over_the_bare_film's": 0.956, "quanta_with_the_chemical_potential_shifted_by_eV": {"-0.2": 14.2, "-0.1": 13.0, "+0.1": 13.1, "+0.2": 13.2}, "conductivity_over_the_bulk's_if_all_states_had_one_lifetime": 0.594}}, "density_of_states_at_the_chemical_potential_per_eV_and_atom_of_the_conductor": 0.566, "the_bulk's_density_of_states": 0.384, "mean_of_the_two_faces'_work_functions_eV": 4.25, "adsorption_energy_eV_per_atom": -0.97}, "RPBE": {"lengths_scaled_by": 1.0061, "ballistic_conductance_along": {"[11-20]": {"in_quanta_of_2e2_over_h_per_nm_of_width": 12.3, "per_area_of_the_cross_section_per_fOhm_m2": 0.544, "the_bulk's_per_fOhm_m2": 0.604, "over_the_bulk's": 0.9, "over_the_bare_film's": 0.912, "quanta_with_the_chemical_potential_shifted_by_eV": {"-0.2": 12.8, "-0.1": 11.8, "+0.1": 11.5, "+0.2": 11.9}, "conductivity_over_the_bulk's_if_all_states_had_one_lifetime": 0.512}, "[1-100]": {"in_quanta_of_2e2_over_h_per_nm_of_width": 13.2, "per_area_of_the_cross_section_per_fOhm_m2": 0.581, "the_bulk's_per_fOhm_m2": 0.597, "over_the_bulk's": 0.973, "over_the_bare_film's": 0.96, "quanta_with_the_chemical_potential_shifted_by_eV": {"-0.2": 13.9, "-0.1": 12.7, "+0.1": 12.7, "+0.2": 13.3}, "conductivity_over_the_bulk's_if_all_states_had_one_lifetime": 0.599}}, "density_of_states_at_the_chemical_potential_per_eV_and_atom_of_the_conductor": 0.576, "the_bulk's_density_of_states": 0.408, "mean_of_the_two_faces'_work_functions_eV": 3.99, "adsorption_energy_eV_per_atom": -0.65}, "PBEsol+SOC": {"lengths_scaled_by": 0.993, "ballistic_conductance_along": {"[11-20]": {"in_quanta_of_2e2_over_h_per_nm_of_width": 12.4, "per_area_of_the_cross_section_per_fOhm_m2": 0.555, "the_bulk's_per_fOhm_m2": 0.627, "over_the_bulk's": 0.884, "over_the_bare_film's": 0.904, "quanta_with_the_chemical_potential_shifted_by_eV": {"-0.2": 12.8, "-0.1": 11.9, "+0.1": 11.5, "+0.2": 11.8}, "conductivity_over_the_bulk's_if_all_states_had_one_lifetime": 0.497}, "[1-100]": {"in_quanta_of_2e2_over_h_per_nm_of_width": 13.4, "per_area_of_the_cross_section_per_fOhm_m2": 0.596, "the_bulk's_per_fOhm_m2": 0.619, "over_the_bulk's": 0.963, "over_the_bare_film's": 0.96, "quanta_with_the_chemical_potential_shifted_by_eV": {"-0.2": 13.9, "-0.1": 12.8, "+0.1": 12.9, "+0.2": 13.1}, "conductivity_over_the_bulk's_if_all_states_had_one_lifetime": 0.581}}, "density_of_states_at_the_chemical_potential_per_eV_and_atom_of_the_conductor": 0.558, "the_bulk's_density_of_states": 0.385}}, "agreement_on_the_conductance_per_area": {"[11-20]": {"range_across_methods_as_percent_of_their_mean": 7, "it_is": "below the bulk's in every method"}, "[1-100]": {"range_across_methods_as_percent_of_their_mean": 7, "it_is": "within 3% of the bulk's in at least one method"}}, "inside_the_film": {"about": "In r²SCAN. The shares of the conductance along [11-20] weigh each state by its projections on the atoms' spheres, which favour d orbitals.", "layers": 11, "spacings_of_the_top_layers_in_the_bulk_and_here_A": [[1.59, 1.46], [1.59, 1.642], [1.59, 1.591]], "the_cover": {"atoms_per_nm2": 5.5, "height_over_the_conductor's_highest_atom_A": 0.77, "bonds_within_1.25_times_its_shortest_A": {"Mo": [2.02, 2.02, 2.02]}, "percent_of_the_conductance": 0.2}, "percent_of_the_conductance_by_layer_from_the_top": [["Mo2", 21.1], ["P2", 1.1], ["Mo2", 14.4], ["P2", 1.0], ["Mo2", 12.4], ["P2", 1.0], ["Mo2", 12.6], ["P2", 0.9], ["Mo2", 17.4], ["P2", 0.6], ["Mo2", 17.3]]}, "structure_in_r²SCAN": {"repeat_A": [[4.8539, 2.8024, 0.0], [-1.618, 2.8024, 0.0]], "currents'_directions": {"[11-20]": [1.0, 0.0, 0.0], "[1-100]": [0.0, -1.0, 0.0]}, "atoms_A": [["Mo", 0.002, 0.013, 7.54], ["P", 1.619, 0.947, 8.933], ["Mo", -0.001, 0.012, 10.618], ["P", 1.618, 0.946, 12.191], ["Mo", -0.002, 0.011, 13.807], ["P", 1.616, 0.945, 15.396], ["Mo", -0.004, 0.01, 16.993], ["P", 1.614, 0.944, 18.597], ["Mo", -0.01, 0.006, 20.187], ["P", 1.602, 0.937, 21.808], ["Mo", -0.004, 0.01, 23.285], ["Mo", 1.62, 2.816, 7.541], ["P", 3.238, 3.75, 8.933], ["Mo", 1.619, 2.815, 10.618], ["P", 3.235, 3.748, 12.191], ["Mo", 1.616, 2.814, 13.806], ["P", 3.233, 3.747, 15.395], ["Mo", 1.614, 2.813, 16.992], ["P", 3.232, 3.746, 18.594], ["Mo", 1.618, 2.815, 20.186], ["P", 3.246, 3.755, 21.85], ["Mo", 1.618, 2.815, 23.293], ["H", 3.234, 1.879, 24.058]]}, "run_times": ["r²SCAN relaxation of a bulk crystal, in VASP, 4 runs (1 to 2 atoms): 13 to 80 s each on 16 vCPUs (AMD EPYC).", "r²SCAN bands of a bulk crystal, in VASP (2 atoms): 307 s on 16 vCPUs (AMD EPYC).", "PBEsol relaxation of a bulk crystal, in VASP, 4 runs (1 to 2 atoms): 6 to 25 s each on 16 vCPUs (AMD EPYC).", "PBEsol bands of a bulk crystal, in VASP (2 atoms): 85 s on 16 vCPUs (Intel Xeon).", "RPBE relaxation of a bulk crystal, in VASP, 4 runs (1 to 2 atoms): 9 to 28 s each on 16 vCPUs (AMD EPYC).", "RPBE bands of a bulk crystal, in VASP (2 atoms): 112 s on 16 vCPUs (AMD EPYC).", "PBEsol bands with spin–orbit coupling of a bulk crystal, in VASP (2 atoms): 344 s on 16 vCPUs (AMD EPYC).", "PBEsol relaxation of a film, in VASP, 2 runs (11 atoms): 150 to 601 s each on 16 vCPUs (AMD EPYC).", "r²SCAN relaxation of a film, in VASP (11 atoms): 551 s on 16 vCPUs (AMD EPYC).", "r²SCAN single point of a film, in VASP, 3 runs (11 atoms): 535 to 872 s each on 16 vCPUs (AMD EPYC).", "r²SCAN bands of a film, in VASP (11 atoms): 570 s on 16 vCPUs (AMD EPYC).", "r²SCAN single point of a bulk crystal, in VASP, 2 runs (1 to 2 atoms): 17 to 59 s each on 16 vCPUs (AMD EPYC, Intel Xeon).", "PBEsol bands of a film, in VASP (11 atoms): 339 s on 16 vCPUs (AMD EPYC).", "PBEsol single point of a bulk crystal, in VASP, 2 runs (1 to 2 atoms): 12 to 16 s each on 16 vCPUs (AMD EPYC, Intel Xeon).", "RPBE bands of a film, in VASP (11 atoms): 304 s on 16 vCPUs (AMD EPYC).", "RPBE single point of a bulk crystal, in VASP, 2 runs (1 to 2 atoms): 9 to 16 s each on 16 vCPUs (AMD EPYC).", "PBEsol bands with spin–orbit coupling of a film, in VASP (11 atoms): 980 s on 16 vCPUs (Intel Xeon).", "PBEsol relaxation of a film, in VASP, 8 runs (23 atoms): 91 to 2,566 s each on 32 vCPUs (AMD EPYC, Intel Xeon).", "PBEsol relaxation of a film, in VASP, which ended unfinished (23 atoms): 3,711 s on 32 vCPUs (AMD EPYC).", "r²SCAN relaxation of a film, in VASP, 2 runs (23 atoms): 1,479 to 3,096 s each on 32 vCPUs (AMD EPYC).", "r²SCAN single point of a film, in VASP, 4 runs (23 atoms): 1,347 to 2,412 s each on 32 vCPUs (AMD EPYC).", "r²SCAN bands of a film, in VASP (23 atoms): 3,886 s on 32 vCPUs (Intel Xeon).", "r²SCAN relaxation of a molecule, in VASP, 2 runs (2 atoms): 26 to 31 s each on 16 vCPUs (AMD EPYC).", "r²SCAN single point of a molecule, in VASP (2 atoms): 12 s on 16 vCPUs (AMD EPYC).", "PBEsol bands of a film, in VASP (23 atoms): 1,172 s on 32 vCPUs (AMD EPYC).", "PBEsol single point of a film, in VASP (11 atoms): 296 s on 16 vCPUs (AMD EPYC).", "PBEsol relaxation of a molecule, in VASP, 2 runs (2 atoms): 6 to 11 s each on 16 vCPUs (AMD EPYC, Intel Xeon).", "PBEsol single point of a molecule, in VASP (2 atoms): 7 s on 16 vCPUs (AMD EPYC).", "RPBE bands of a film, in VASP (23 atoms): 866 s on 32 vCPUs (AMD EPYC).", "RPBE single point of a film, in VASP (11 atoms): 259 s on 16 vCPUs (Intel Xeon).", "RPBE relaxation of a molecule, in VASP, 2 runs (2 atoms): 6 to 25 s each on 16 vCPUs (AMD EPYC).", "RPBE single point of a molecule, in VASP (2 atoms): 8 s on 16 vCPUs (AMD EPYC).", "PBEsol bands with spin–orbit coupling of a film, in VASP (23 atoms): 3,485 s on 32 vCPUs (AMD EPYC)."]}